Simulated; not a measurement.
{"formula": "C14H12BrClOS", "space_group": "P1", "property": "band gap under pressure", "method": {"name": "r²SCAN+rVV10, from cells of slightly less and more volume with the shape and atoms relaxed, at 0 K", "program": "dft", "known_error": "In our tests of r²SCAN on nine mostly stiff crystals without moments, the gap's dE/d ln V was on average 1.0 eV from the measured one and its dE/dP 7 meV per GPa, though a soft crystal's error per GPa can be many times that."}, "notes": ["Its molecules, chains or layers are only weakly bound to one another, so the modulus, and any slope per GPa, is rough.", "The remaining notes are on the crystal's structure and ground state.", "In a crystal of molecules, the gap in r²SCAN+rVV10 was typically 35 to 45% narrower than by G₀W₀ in our tests."], "caution": "Some of these results are doubtful; see the notes after them.", "structure": {"cell": {"a": 9.007, "b": 9.684, "c": 9.858, "alpha": 84.13, "beta": 62.04, "gamma": 62.55}, "sites": [["C", "1a", 0, 0, 0], ["C", "1a", 0.0041, 0.5095, 0.8686], ["C", "1a", 0.0118, 0.5227, 0.0046], ["C", "1a", 0.0281, 0.8116, 0.4277], ["C", "1a", 0.053, 0.8366, 0.5643], ["C", "1a", 0.0663, 0.5371, 0.4108], ["C", "1a", 0.0951, 0.0148, 0.7298], ["C", "1a", 0.1406, 0.035, 0.9828], ["C", "1a", 0.1902, 0.4147, 0.0149], ["C", "1a", 0.2374, 0.0472, 0.7129], ["C", "1a", 0.2627, 0.0558, 0.8399], ["C", "1a", 0.3539, 0.447, 0.907], ["C", "1a", 0.5051, 0.1827, 0.1507], ["C", "1a", 0.5073, 0.1635, 0.2914], ["C", "1a", 0.5663, 0.2842, 0.0598], ["C", "1a", 0.5721, 0.2459, 0.3372], ["C", "1a", 0.6332, 0.365, 0.1056], ["C", "1a", 0.6354, 0.3465, 0.2462], ["C", "1a", 0.6727, 0.656, 0.5689], ["C", "1a", 0.688, 0.7295, 0.9775], ["C", "1a", 0.6919, 0.7409, 0.1153], ["C", "1a", 0.7516, 0.7571, 0.5347], ["C", "1a", 0.7909, 0.4945, 0.5237], ["C", "1a", 0.8438, 0.6126, 0.8546], ["C", "1a", 0.854, 0.6385, 0.1281], ["C", "1a", 0.9487, 0.6989, 0.4553], ["C", "1a", 0.977, 0.9895, 0.8727], ["C", "1a", 0.9878, 0.4351, 0.445], ["H", "1a", 0.0807, 0.3093, 0.4094], ["H", "1a", 0.1247, 0.4183, 0.7723], ["H", "1a", 0.1639, 0.7724, 0.3212], ["H", "1a", 0.1654, 0.4244, 0.1337], ["H", "1a", 0.2196, 0.4911, 0.3489], ["H", "1a", 0.2356, 0.2925, 0.9789], ["H", "1a", 0.329, 0.0646, 0.6005], ["H", "1a", 0.3655, 0.4603, 0.7915], ["H", "1a", 0.3758, 0.078, 0.8275], ["H", "1a", 0.4599, 0.1164, 0.1107], ["H", "1a", 0.4588, 0.0851, 0.3628], ["H", "1a", 0.5195, 0.7035, 0.6312], ["H", "1a", 0.5629, 0.81, 0.9665], ["H", "1a", 0.5682, 0.828, 0.2134], ["H", "1a", 0.6867, 0.4398, 0.0315], ["H", "1a", 0.6882, 0.4077, 0.2829], ["H", "1a", 0.6598, 0.8829, 0.5707], ["H", "1a", 0.7306, 0.4147, 0.5497], ["H", "1a", 0.8396, 0.6004, 0.7486], ["H", "1a", 0.8576, 0.648, 0.235], ["H", "1a", 0.8671, 0.9622, 0.8868], ["H", "1a", 0.9101, 0.9797, 0.1116], ["H", "1a", 0.928, 0.9261, 0.4167], ["H", "1a", 0.9335, 0.8461, 0.6756], ["O", "1a", 0.2361, 0.0087, 0.4257], ["O", "1a", 0.5967, 0.1429, 0.8244], ["S", "1a", 0.0593, 0.0227, 0.5647], ["S", "1a", 0.5919, 0.2895, 0.8678], ["Br", "1a", 0.2821, 0.6586, 0.5557], ["Br", "1a", 0.3279, 0.6408, 0.9785], ["Cl", "1a", 0.1664, 0.0482, 0.1442], ["Cl", "1a", 0.5783, 0.2182, 0.5122]], "relaxed_in": "r²SCAN+rVV10", "starting_structure": "a measured one from the Crystallography Open Database"}, "values": {"gap_slope_with_pressure_meV_per_GPa": -20.3, "gap_slope_with_log_volume_eV": 0.22, "least_direct_gap_slope_with_log_volume_eV": -0.17, "hydrostatic_bulk_modulus_GPa": 10.9}, "ground_state": {"method": "r²SCAN+rVV10", "program": "dft", "energy_above_hull_meV_per_atom": 208, "band_gap_eV": 3.62, "magnetic_order": "none"}, "notes_on_the_results": {"notes": ["With 2% less and more volume (steps of 0.02 in ln V), and the shape and atoms relaxed, the pressure changes by +0.24 and −0.20 GPa, which is a bulk modulus of 10.9 GPa. Each 1% of volume changes a by 0.30%, b by 0.26% and c by 0.22%, and the angles too.", "The r²SCAN+rVV10 gap changes by −4 meV when squeezed and by +5 meV when stretched, so dE/d ln V is 0.22 eV and dE/dP is −20.3 meV per GPa.", "The least direct gap changes by +3 meV when squeezed and by −4 meV when stretched, so its dE/d ln V is −0.17 eV and its dE/dP is 15.8 meV per GPa.", "A slope of under 1 eV in the volume is within the method's error, so even its sign is unsure."]}, "run_times": {"this_property": ["r²SCAN+rVV10 relaxation in a fixed cell, 9 runs (60 atoms, 4×4×4 k-mesh): from 70 s (6 steps) to 6.1 min (10 steps) on 16 vCPUs, summing to 35 min.", "r²SCAN+rVV10 single point with band energies, 3 runs (60 atoms, 3×3×3 k-mesh, bands at 64 k-points): 60 to 76 s each on 16 vCPUs (Intel Xeon), summing to 3.4 min.", "Together these used 10 vCPU-hours."]}}